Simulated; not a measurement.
{"formula": "KIO3", "space_group": "R3m", "property": "the electronic and static permittivities, Born charges and optical vibrations at Γ", "method": {"name": "the dielectric response, starting from the crystal as relaxed in BLYP", "program": "our DFT code", "run_in": "BLYP", "as_run": ["Our DFT code calculated the response to a field and the vibrations at Γ by perturbation theory in BLYP, for the relaxed crystal."], "by_quantity": ["birefringence: BLYP, of the electrons alone, at long wavelengths; in size", "refractive index: BLYP, of the electrons alone, at long wavelengths"], "in_general": "Perturbation theory gives the electronic permittivity and, except in most magnets, the Born charges. Where it can't take the ground state's functional, another stands in. Harmonic vibrations give the ions' part. Against measurements, r²SCAN's electronic permittivity was typically 5% off (HSE06's 2%), at worst 31% high or 66% low, and the top frequency 3%. Across 120 crystals, r²SCAN's static permittivity was typically 4% off below 20, and 21% above. Our DFT code gives the electrons' response and force constants. A repeat uses VASP. Our own scripts take slopes where runs give only forces or Berry phases, impose symmetry and sum rules, find the modes, and apply Gonze and Lee's formulas.", "caveats": ["At room temperature the crystal is triclinic, so a measurement may be of that form and not of this one."]}, "notes": ["Our DFT code calculated the response to a field and the vibrations at Γ by perturbation theory in BLYP, for the relaxed crystal."], "values": {"electronic_permittivity": 3.14, "static_permittivity": 8.4, "refractive_index": 1.772, "birefringence": 0.117, "lowest_optical_vibration_at_Γ_in_cm⁻¹": 61, "highest_vibration_at_Γ_without_the_longitudinal_shift_in_cm⁻¹": 696, "highest_vibration_at_Γ_with_the_longitudinal_shift_in_cm⁻¹": 746}, "structure": {"cell": {"a": 6.38, "c": 8.742}, "sites": [["K", "3a", 0, 0, 0], ["I", "3a", 0, 0, 0.5284], ["O", "9b", 0.1496, 0.8504, 0.4333]], "relaxed_in": "BLYP", "starting_structure": "a calculated one from the Materials Project"}, "notes_on_the_results": {"notes": ["Electronic permittivity ε∞, with the ions held: 3.28 in the plane of a and b and 2.87 along c, with a mean of 3.14. Well below the gap and above the vibrations, the mean gives a refractive index of 1.772, and the birefringence is 0.117, with the lower index for a field along c.", "Born charges in e, as means over directions: K +1.24, I +3.17 (principal values +2.37, +3.57 and +3.57), O −1.47 (principal values −2.66, −0.89 and −0.85). For a shift and a field along c they are +1.15, +2.37 and −1.18.", "Static permittivity, with the ions free and the cell held: 9.57 in the plane of a and b and 5.96 along c, with a mean of 8.36. Of the 5.22 that the ions add to the mean, 3.36 comes from the vibration at 81 cm⁻¹ (kinetic energy 80% K and 10% O), 0.73 from that at 93 cm⁻¹ (82% K and 14% I) and 0.50 from that at 670 cm⁻¹ (87% O and 13% I). The polar vibrations' mean frequency, weighted by what each adds and taken over inverse squares, is 93 cm⁻¹.", "Optical vibrations at Γ, without the longitudinal shift, in cm⁻¹: 61, 81* (×2), 93*, 152* (×2), 267* (×2), 316*, 670* (×2), 696*. Those marked * are infrared-active. The lowest one's kinetic energy is 100% O, and the highest one's 92% O. With the field that a long polar wave brings, the highest frequency in any direction is 746 cm⁻¹, and that vibration's kinetic energy is 86% O and 14% I."]}, "run_times": {"this_calculation": ["Our DFT code, BLYP DFPT Γ-point phonons, permittivity and Born charges with their ground state (5 atoms, 175 k-points, 288-point k-mesh for the field's response in a reduced basis): 3.4 min on 4 vCPUs (Intel Xeon)."]}}